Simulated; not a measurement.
{"material": "monolayer phosphorene on HfN(100)", "family": "contacts to monolayer semiconductors", "design": {"channel": "phosphorene", "contact": "HfN", "face": null}, "system": "monolayer phosphorene on HfN(100)", "channel": "phosphorene", "contact": "HfN", "contact_structure": "rock salt", "contact_face": "(100)", "method": "One unstrained sheet on a slab of the contact, relaxed in r²SCAN+rVV10 by our DFT code, with 0.1 eV of Gaussian smearing, from a structure that the learned potential PET-MAD had chosen and relaxed. The free sheet's HSE06 band edges, with spin–orbit shifts from r²SCAN in VASP, are placed by the electrostatic potential at the sheet's innermost atoms. The values are the cells' weighted mean.", "check_against_measurements": {"summary": "Against published spectra of 18 monolayers on clean conductors (such as those of Bruix et al.), hole barriers were 0.20 eV off (root mean square, and 0.64 at worst), and the change from one channel to another 0.13 eV off, while three monolayer transistors' electron barriers (Xing et al. and Liu et al.) were 0.16 to 0.63 eV under the calculated ones. The change from one contact to another is much less sure: in those spectra it was 0.23 eV off, no better than predicting no change (0.20), and in devices, mostly of thicker flakes that were calculated as one sheet, it was 0.34 eV off against 0.42, a gain that rests on one laboratory's series, with only 5 of 14 large calculated changes measured at half their size or more. One more measured contact gave no result, as its relaxation didn't settle. A later comparison, with one spectrum each of MoSSe, WSSe, PtTe₂, phosphorene, arsenene and PbI₂ (such as that of Sakano et al.), was worse: their hole barriers were 0.38 eV off (0.73 for phosphorene), and a change of channel 0.41 eV, against 0.73 for predicting none. Beyond those, only the dichalcogenides of Mo and W, PtSe₂, InSe and GaSe were compared. The other properties, the metallic compounds and most of the other contacts weren't.", "properties": {"electron barrier": {"bar": "missed, with an error of 0.23 eV in a change of contact in spectra, against 0.20 for predicting no change, though it met the bar in devices and, over all the spectra, for a change of channel", "least_change_taken_as_resolved": "0.45 eV"}, "hole barrier": {"bar": "missed, with an error of 0.23 eV in a change of contact in spectra, against 0.20 for predicting no change, though it met the bar in devices and, over all the spectra, for a change of channel", "least_change_taken_as_resolved": "0.45 eV"}}, "failed": {"a barrier's change between two contacts, against spectra": "an error in a change of 0.23 eV, against a bar of 0.40 and 0.20 for predicting no change, though it beat that against devices"}}, "limits": "This is an ideal, clean and static contact to an undoped sheet, unlike a metal that is evaporated straight onto one. The free sheet's edges are moved rigidly, which leaves out the contact's screening of the gap and the mixing of their states. Barriers read from transistors can be far lower. Only pure Fe, Co and Ni have spin, and no charge density wave is looked for, though a contact's free top layer can relax into one. The sheet can shift one thin slab's work function by up to about 0.3 eV.", "caution": "Some of these results are doubtful; see the notes after them.", "definitions": "The electron barrier is the sheet's conduction edge less the Fermi level, and the hole barrier the Fermi level less its valence edge. The spacing is between the two facing planes of atoms. The work of separation parts the two without letting either relax.", "free_sheet": {"structure": "black phosphorus", "lattice_A": [3.287, 4.587], "ionisation_energy_eV": 5.432, "electron_affinity_eV": 3.915}, "values": {"electron_barrier_eV": 0.15, "hole_barrier_eV": 1.368, "work_function_of_slab_underside_eV": 2.278, "vacuum_level_change_on_adding_sheet_eV": 1.989, "rigid_work_of_separation_J_per_m2": 1.746, "spacing_between_outer_planes_A": 2.839}, "cells": [{"contact_thickness": "4 planes", "contact_strains": [0.0159, -0.0294], "area_A2": 60.3, "weight": 0.5, "values": {"electron_barrier_eV": 0.178, "hole_barrier_eV": 1.339, "work_function_of_slab_underside_eV": 2.263, "vacuum_level_change_on_adding_sheet_eV": 2.024, "rigid_work_of_separation_J_per_m2": 1.863, "spacing_between_outer_planes_A": 2.82}, "largest_force_eV_per_A": 0.023, "structure_from_learned_potential": {"cell_A": [[0.0, 4.587, 0.0], [-13.147, 0.0, 0.0], [0.0, 0.0, 26.266]], "symbols": ["P", "P", "P", "P", "P", "P", "P", "P", "P", "P", "P", "P", "P", "P", "P", "P", "Hf", "Hf", "Hf", "Hf", "Hf", "Hf", "N", "N", "N", "N", "N", "N", "Hf", "Hf", "Hf", "Hf", "Hf", "Hf", "N", "N", "N", "N", "N", "N", "Hf", "Hf", "Hf", "Hf", "Hf", "Hf", "N", "N", "N", "N", "N", "N", "Hf", "Hf", "Hf", "Hf", "Hf", "Hf", "N", "N", "N", "N", "N", "N"], "positions_A": [[-22.723, 5.031, 18.768], [-21.119, 6.492, 18.963], [-20.875, 7.318, 16.834], [-22.558, 8.73, 16.635], [-19.487, 5.034, 19.266], [-17.766, 6.46, 19.26], [-17.901, 7.221, 17.16], [-19.356, 8.858, 17.164], [-16.136, 5.002, 18.958], [-14.535, 6.462, 18.756], [-14.704, 7.344, 16.629], [-16.386, 8.762, 16.825], [-12.888, 5.051, 18.668], [-11.221, 6.445, 18.664], [-11.162, 7.365, 16.568], [-12.948, 8.702, 16.568], [-2.175, 2.291, 13.916], [0.005, 0.01, 13.896], [-6.586, 2.292, 13.932], [-4.366, -0.001, 13.934], [-10.958, 2.282, 13.896], [-8.779, -0.001, 13.916], [-13.139, 2.28, 13.82], [-10.96, 0.016, 13.819], [-4.379, 2.281, 13.883], [-2.181, 0.022, 13.835], [-8.772, 2.273, 13.84], [-6.574, 0.013, 13.881], [-2.191, 0.0, 11.588], [0.0, 2.293, 11.588], [-6.573, 0.0, 11.588], [-4.382, 2.293, 11.588], [-10.956, 0.0, 11.588], [-8.764, 2.293, 11.588], [0.0, 0.0, 11.72], [-10.956, 2.293, 11.72], [-4.382, 0.0, 11.72], [-2.191, 2.293, 11.72], [-8.764, 0.0, 11.72], [-6.573, 2.293, 11.72], [-2.191, 2.293, 9.39], [0.0, 0.0, 9.39], [-6.573, 2.293, 9.39], [-4.382, 0.0, 9.39], [-10.956, 2.293, 9.39], [-8.764, 0.0, 9.39], [0.0, 2.293, 9.31], [-10.956, 0.0, 9.31], [-4.382, 2.293, 9.31], [-2.191, 0.0, 9.31], [-8.764, 2.293, 9.31], [-6.573, 0.0, 9.31], [-2.191, 0.0, 7.194], [0.0, 2.293, 7.194], [-6.573, 0.0, 7.194], [-4.382, 2.293, 7.194], [-10.956, 0.0, 7.194], [-8.764, 2.293, 7.194], [-13.147, 0.0, 7.0], [-10.956, 2.293, 7.0], [-4.382, 0.0, 7.0], [-2.191, 2.293, 7.0], [-8.764, 0.0, 7.0], [-6.573, 2.293, 7.0]]}, "structure_after_dft": {"cell_A": [[0.0, 4.587, 0.0], [-13.147, 0.0, 0.0], [0.0, 0.0, 26.266]], "symbols": ["P", "P", "P", "P", "P", "P", "P", "P", "P", "P", "P", "P", "P", "P", "P", "P", "Hf", "Hf", "Hf", "Hf", "Hf", "Hf", "N", "N", "N", "N", "N", "N", "Hf", "Hf", "Hf", "Hf", "Hf", "Hf", "N", "N", "N", "N", "N", "N", "Hf", "Hf", "Hf", "Hf", "Hf", "Hf", "N", "N", "N", "N", "N", "N", "Hf", "Hf", "Hf", "Hf", "Hf", "Hf", "N", "N", "N", "N", "N", "N"], "positions_A": [[-22.722, 4.994, 18.786], [-21.117, 6.468, 18.91], [-20.916, 7.298, 16.708], [-22.595, 8.743, 16.589], [-19.466, 5.018, 19.083], [-17.784, 6.478, 19.082], [-17.879, 7.248, 16.939], [-19.371, 8.839, 16.941], [-16.131, 5.032, 18.908], [-14.529, 6.511, 18.783], [-14.655, 7.338, 16.588], [-16.334, 8.785, 16.704], [-12.892, 5.042, 18.712], [-11.21, 6.468, 18.713], [-11.186, 7.328, 16.579], [-12.916, 8.752, 16.58], [-2.18, 2.282, 13.945], [0.003, 0.02, 13.918], [-6.588, 2.29, 13.984], [-4.367, 0.004, 13.985], [-10.959, 2.275, 13.919], [-8.775, 0.012, 13.944], [-13.137, 2.271, 13.806], [-10.965, 0.023, 13.806], [-4.38, 2.266, 13.84], [-2.177, 0.025, 13.808], [-8.778, 2.268, 13.809], [-6.575, 0.027, 13.84], [-2.191, 0.0, 11.584], [0.0, 2.293, 11.584], [-6.573, 0.0, 11.584], [-4.382, 2.293, 11.584], [-10.956, 0.0, 11.584], [-8.764, 2.293, 11.584], [0.0, 0.0, 11.744], [-10.956, 2.293, 11.744], [-4.382, 0.0, 11.744], [-2.191, 2.293, 11.744], [-8.764, 0.0, 11.744], [-6.573, 2.293, 11.744], [-2.191, 2.293, 9.422], [0.0, 0.0, 9.422], [-6.573, 2.293, 9.422], [-4.382, 0.0, 9.422], [-10.956, 2.293, 9.422], [-8.764, 0.0, 9.422], [0.0, 2.293, 9.325], [-10.956, 0.0, 9.325], [-4.382, 2.293, 9.325], [-2.191, 0.0, 9.325], [-8.764, 2.293, 9.325], [-6.573, 0.0, 9.325], [-2.191, 0.0, 7.231], [0.0, 2.293, 7.231], [-6.573, 0.0, 7.231], [-4.382, 2.293, 7.231], [-10.956, 0.0, 7.231], [-8.764, 2.293, 7.231], [-13.147, 0.0, 7.043], [-10.956, 2.293, 7.043], [-4.382, 0.0, 7.043], [-2.191, 2.293, 7.043], [-8.764, 0.0, 7.043], [-6.573, 2.293, 7.043]]}}, {"contact_thickness": "5 planes", "contact_strains": [0.0159, -0.0294], "area_A2": 60.3, "weight": 0.5, "values": {"electron_barrier_eV": 0.121, "hole_barrier_eV": 1.396, "work_function_of_slab_underside_eV": 2.293, "vacuum_level_change_on_adding_sheet_eV": 1.954, "rigid_work_of_separation_J_per_m2": 1.629, "spacing_between_outer_planes_A": 2.858}, "largest_force_eV_per_A": 0.039, "structure_from_learned_potential": {"cell_A": [[0.0, 4.587, 0.0], [-13.147, 0.0, 0.0], [0.0, 0.0, 28.553]], "symbols": ["P", "P", "P", "P", "P", "P", "P", "P", "P", "P", "P", "P", "P", "P", "P", "P", "Hf", "Hf", "Hf", "Hf", "Hf", "Hf", "N", "N", "N", "N", "N", "N", "Hf", "Hf", "Hf", "Hf", "Hf", "Hf", "N", "N", "N", "N", "N", "N", "Hf", "Hf", "Hf", "Hf", "Hf", "Hf", "N", "N", "N", "N", "N", "N", "Hf", "Hf", "Hf", "Hf", "Hf", "Hf", "N", "N", "N", "N", "N", "N", "Hf", "Hf", "Hf", "Hf", "Hf", "Hf", "N", "N", "N", "N", "N", "N"], "positions_A": [[-22.721, 5.032, 21.043], [-21.117, 6.493, 21.245], [-20.869, 7.319, 19.118], [-22.552, 8.73, 18.914], [-19.487, 5.034, 21.553], [-17.762, 6.459, 21.549], [-17.9, 7.219, 19.45], [-19.352, 8.859, 19.451], [-16.133, 5.0, 21.242], [-14.532, 6.46, 21.032], [-14.707, 7.343, 18.908], [-16.388, 8.762, 19.11], [-12.886, 5.05, 20.94], [-11.22, 6.445, 20.936], [-11.158, 7.368, 18.843], [-12.949, 8.699, 18.844], [-2.175, 2.292, 16.198], [0.004, 0.01, 16.178], [-6.587, 2.292, 16.213], [-4.367, -0.001, 16.217], [-10.958, 2.282, 16.177], [-8.779, -0.001, 16.198], [-13.139, 2.281, 16.111], [-10.961, 0.015, 16.11], [-4.38, 2.281, 16.175], [-2.181, 0.022, 16.126], [-8.773, 2.274, 16.131], [-6.574, 0.012, 16.173], [-2.191, 0.0, 13.889], [0.0, 2.293, 13.889], [-6.573, 0.0, 13.889], [-4.382, 2.293, 13.889], [-10.956, 0.0, 13.889], [-8.764, 2.293, 13.889], [0.0, 0.0, 13.975], [-10.956, 2.293, 13.975], [-4.382, 0.0, 13.975], [-2.191, 2.293, 13.975], [-8.764, 0.0, 13.975], [-6.573, 2.293, 13.975], [-2.191, 2.293, 11.65], [0.0, 0.0, 11.65], [-6.573, 2.293, 11.65], [-4.382, 0.0, 11.65], [-10.956, 2.293, 11.65], [-8.764, 0.0, 11.65], [0.0, 2.293, 11.626], [-10.956, 0.0, 11.626], [-4.382, 2.293, 11.626], [-2.191, 0.0, 11.626], [-8.764, 2.293, 11.626], [-6.573, 0.0, 11.626], [-2.191, 0.0, 9.38], [0.0, 2.293, 9.38], [-6.573, 0.0, 9.38], [-4.382, 2.293, 9.38], [-10.956, 0.0, 9.38], [-8.764, 2.293, 9.38], [-13.147, 0.0, 9.366], [-10.956, 2.293, 9.366], [-4.382, 0.0, 9.366], [-2.191, 2.293, 9.366], [-8.764, 0.0, 9.366], [-6.573, 2.293, 9.366], [-2.191, 2.293, 7.213], [0.0, 0.0, 7.213], [-6.573, 2.293, 7.213], [-4.382, 0.0, 7.213], [-10.956, 2.293, 7.213], [-8.764, 0.0, 7.213], [0.0, 2.293, 7.0], [-10.956, 0.0, 7.0], [-4.382, 2.293, 7.0], [-2.191, 0.0, 7.0], [-8.764, 2.293, 7.0], [-6.573, 0.0, 7.0]]}, "structure_after_dft": {"cell_A": [[0.0, 4.587, 0.0], [-13.147, 0.0, 0.0], [0.0, 0.0, 28.553]], "symbols": ["P", "P", "P", "P", "P", "P", "P", "P", "P", "P", "P", "P", "P", "P", "P", "P", "Hf", "Hf", "Hf", "Hf", "Hf", "Hf", "N", "N", "N", "N", "N", "N", "Hf", "Hf", "Hf", "Hf", "Hf", "Hf", "N", "N", "N", "N", "N", "N", "Hf", "Hf", "Hf", "Hf", "Hf", "Hf", "N", "N", "N", "N", "N", "N", "Hf", "Hf", "Hf", "Hf", "Hf", "Hf", "N", "N", "N", "N", "N", "N", "Hf", "Hf", "Hf", "Hf", "Hf", "Hf", "N", "N", "N", "N", "N", "N"], "positions_A": [[-22.731, 5.008, 21.08], [-21.124, 6.482, 21.247], [-20.923, 7.294, 19.063], [-22.571, 8.755, 18.894], [-19.474, 5.024, 21.434], [-17.775, 6.47, 21.435], [-17.865, 7.26, 19.306], [-19.385, 8.821, 19.306], [-16.124, 5.016, 21.244], [-14.519, 6.492, 21.073], [-14.678, 7.325, 18.893], [-16.328, 8.787, 19.06], [-12.884, 5.029, 20.956], [-11.216, 6.473, 20.958], [-11.16, 7.343, 18.847], [-12.938, 8.735, 18.848], [-2.177, 2.293, 16.193], [0.003, 0.017, 16.17], [-6.588, 2.295, 16.198], [-4.367, -0.0, 16.2], [-10.958, 2.279, 16.171], [-8.778, 0.002, 16.192], [-13.138, 2.282, 16.138], [-10.964, 0.012, 16.138], [-4.383, 2.278, 16.173], [-2.182, 0.022, 16.143], [-8.773, 2.272, 16.144], [-6.572, 0.015, 16.174], [-2.191, 0.0, 13.917], [0.0, 2.293, 13.917], [-6.573, 0.0, 13.917], [-4.382, 2.293, 13.917], [-10.956, 0.0, 13.917], [-8.764, 2.293, 13.917], [0.0, 0.0, 13.938], [-10.956, 2.293, 13.938], [-4.382, 0.0, 13.938], [-2.191, 2.293, 13.938], [-8.764, 0.0, 13.938], [-6.573, 2.293, 13.938], [-2.191, 2.293, 11.635], [0.0, 0.0, 11.635], [-6.573, 2.293, 11.635], [-4.382, 0.0, 11.635], [-10.956, 2.293, 11.635], [-8.764, 0.0, 11.635], [0.0, 2.293, 11.662], [-10.956, 0.0, 11.662], [-4.382, 2.293, 11.662], [-2.191, 0.0, 11.662], [-8.764, 2.293, 11.662], [-6.573, 0.0, 11.662], [-2.191, 0.0, 9.402], [0.0, 2.293, 9.402], [-6.573, 0.0, 9.402], [-4.382, 2.293, 9.402], [-10.956, 0.0, 9.402], [-8.764, 2.293, 9.402], [-13.147, 0.0, 9.389], [-10.956, 2.293, 9.389], [-4.382, 0.0, 9.389], [-2.191, 2.293, 9.389], [-8.764, 0.0, 9.389], [-6.573, 2.293, 9.389], [-2.191, 2.293, 7.245], [0.0, 0.0, 7.245], [-6.573, 2.293, 7.245], [-4.382, 0.0, 7.245], [-10.956, 2.293, 7.245], [-8.764, 0.0, 7.245], [0.0, 2.293, 7.048], [-10.956, 0.0, 7.048], [-4.382, 2.293, 7.048], [-2.191, 0.0, 7.048], [-8.764, 2.293, 7.048], [-6.573, 0.0, 7.048]]}}], "notes_on_the_results": {"notes": ["in the slab's own method the sheet's conduction edge lies at −0.11 eV from the Fermi level, so with 0.1 eV of smearing electrons enter that band and hold the Fermi level there; the electron barrier uses HSE06's edge with its spin–orbit shift, which lies at +0.26 eV from that one", "the sheet is chemically bound, by over 1 J/m², so mixed states may lie in its gap, and the barriers only say where the free sheet's edges would lie"]}, "run_times": ["starting structure from the learned potential PET-MAD, 2 runs (64 to 76 atoms): 50 to 61 s each on 16 vCPUs (AMD EPYC).", "r²SCAN+rVV10 relaxation in our DFT code, 2 runs (64 to 76 atoms): 333 to 345 s each on 16 vCPUs (AMD EPYC).", "r²SCAN+rVV10 single point in our DFT code (64 atoms): 152 s on 16 vCPUs (Intel Xeon).", "r²SCAN+rVV10 single points on the whole and its two parts in our DFT code, 2 runs (64 to 76 atoms): 153 to 390 s each on 16 vCPUs (AMD EPYC, Intel Xeon).", "r²SCAN+rVV10 single point in our DFT code (76 atoms): 149 s on 60 vCPUs (AMD EPYC)."]}